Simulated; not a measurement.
{"property": "capture of carriers at a defect's level", "host": "4H-SiC", "formula": "SiC", "space_group": "P6_3mc", "defect": "P on a site of C next to an interstitial C", "symbol": "P_C–C_i", "level": "(+2/+1)", "lies_on": "the quasi-cubic site of C", "series": ["Capture at the levels of P_C–C_i in 4H-SiC", "Capture at the (+2/+1) level of P_C in 4H-SiC, alone and with a neighbouring defect", "Capture at the (+2/+1) level of C_i in 4H-SiC, alone and with a neighbouring defect"], "method": "Every value is calculated by DFT, and not measured, in our plane-wave PAW DFT code. Each is under its method's name: the screened hybrid HSE06; DD-r²SCAN, which is r²SCAN with a share of 1/ε∞ = 0.151 of unscreened exact exchange; the middle-range hybrid HISS; or plain r²SCAN, whose gap is too narrow. The cell has 160 sites, on r²SCAN's lattice, with a shifted 2×2×2 k-mesh and smooth cutoffs centred on 390 eV (HSE06, DD-r²SCAN, HISS and r²SCAN). Each charge's start came from a search of many sites, shapes and spins in r²SCAN and HSE06, on an earlier build, or from further HSE06 relaxations that bettered it. HSE06 relaxed those starts. To find two states that a downhill path joins, one charge's structure is then given the other charge and relaxed. Each method relaxed both states at those spins, and followed each along the line through the minima, with closed shells kept unpolarised. Lower electronic states were searched for at both minima's structures, and not at the other points. The points take a looser SCF tolerance than the default, which moved a test's energy by under 0.2 meV. Where the carrier leaves its orbital on the defect, the difference of the two curves is extended as a straight line. Levels have Kumagai and Oba's correction (Phys. Rev. B 89, 195205), and count from that method's own band edges. The ions beyond the cell are added, as a second vibration that a point charge displaces, to the relaxation energies, Huang–Rhys factors, light, barriers and cross-sections. Cross-sections follow Alkauskas, Yan and Van de Walle (Phys. Rev. B 90, 075202), on each method's anharmonic curves. All take HSE06's electron–phonon coupling with the bands within 26 meV of the edge, uncorrected for the cell's charge, and a point charge's Sommerfeld factor at HSE06's harmonic mean mass. That analysis is by our own code. There is no spin–orbit coupling, dispersion term, vibrational entropy or narrowing of the gap by vibrations.", "lab_check": {"result": "This kind missed most of the marks that were set before it was compared with measurements. Only its levels passed. The figures are HSE06's, mostly for Si, Ge and GaN, and no gate oxide or silicon nitride was checked.", "levels": "Passed in HSE06 and DD-r²SCAN, and missed in the other two. 55 of 57 were found, and missed by 0.13 eV on average (10% of the gap), and by up to 0.67. DD-r²SCAN's missed by 0.13, HISS's by 0.18 and r²SCAN's by 0.28. Differences within a host missed by 0.14 eV, which is 90% of their mean size, though those over 0.2 eV had the right sign in 93% of pairs. The only three in oxides (Ga₂O₃ and ZnO) were all about 0.4 eV too shallow (34 to 71% of their depth). HSE06's gaps of GaN and AlN are 8% too narrow, and the other hybrids' 5 to 16% too wide. Oxides' gaps may be further off.", "relaxation_energies": "Missed. 20 were too large by 0.17 eV on average (53% of the measured mean), as an offset and not a factor, and the other hybrids' were larger still. In GaN about 0.07 eV of that comes from how the measured ones are defined. Changes within a host were good to 28%, and those over 0.1 eV had the right sign in 96% of pairs. Ten phonon energies were 37% too low, largely as they leave out the ions beyond the cell.", "light": "Missed. All 16 energies were too low, by 0.45 eV on average (17%; DD-r²SCAN's missed by 12% and HISS's by 11%) and by up to 1.3 in ZnO, though changes over 0.2 eV within a host all had the right sign. Ten widths in GaN were within 11% on average, but their order was unreliable.", "cross_sections": "Missed badly. 30 of 44 got a value. The 16 that release under three times their relaxation energy were off by a median factor of 10, and by up to 10⁵. The other 14 were off by a median factor of about 6,000, and by up to 10¹⁰ or more, nearly all too low, as were all 7 at attractive centres.", "barriers": "Missed. The cross-sections' own had a value for only 11, which missed by 0.02 eV on average, or as much as their size. Of the 16 classical barriers on the curves, 8 were under 0.1 eV, and the rest were 0.12 to 2.3 eV. So a high barrier or a small cross-section here doesn't show that the real capture is slow."}, "known_error": "A random sample, of 69 levels of 25 defects, was repeated in HSE06 in a cell about twice as large, at one k-point. In gaps over 2 eV the levels moved by 0.3% of the gap on average, the relaxation energies by 1.5% of their mean and the barriers by 5% of theirs. In narrower gaps those were 1.3%, 7% and 27%, the last mostly in a few cases. Cross-sections typically moved under twofold, but at worst by over 10⁵ (in Ge). By the later, fuller set of those repeats, about one in nine distances between the minima, and one in seven Huang–Rhys factors, moved by 10% or more. Searching 26 crossings in all coordinates changed their barriers by about 20% of their mean, and lowered 5 by over 0.1 eV. In a small cell, VASP's HSE06 repeated 172 sums of the two relaxation energies to 0.3% of their mean in the wider gaps, and to 0.5% in the narrower. In one more it ended in another electronic state, and was 55% higher. A barrier that rests on an extended curve is rough. Searching 61 defects again, with three times the random moves, found a lower state at 7 of their 183 stable charges (4%).", "definitions": "Q is the mass-weighted distance along the straight line from the higher charge's minimum (x = 0) to the lower's (x = 1). A charge's relaxation energy is its energy at the other's structure above its own minimum. Its phonon energy is from the cell's curvature along Q about that minimum, and its Huang–Rhys factor counts the phonons in its relaxation. A barrier on the curves is the least classical energy at which the two states meet, with the carrier at its band's edge. Tunnelling or a crossing off the line can make a real activation energy far lower, and a repulsive centre's field adds to it. Marcus's is (released − λ)²/4λ, for the mean relaxation energy λ, where the two are within twofold. A capture is inverted if it releases more than the final charge's relaxation energy. Light's energies are vertical ones, between the level and that band's edge. They're given where they lie in the gap and both charges keep the carrier on the defect, and don't show that it glows. A width is at half height, for a Gaussian. It takes one vibration along the line for all those in the cell, and so is narrower than they would give wherever soft and stiff ones both take part. A cross-section is for direct capture by many phonons alone, into one final structure, and is the coefficient over √(3kT/m), with the density-of-states mass. It leaves out capture through excited or hydrogen-like states, other vibrations, Auger capture and light, so a real one can be far larger. The carrier is taken to be in its band, though many oxides trap holes by themselves. A host's atom between the sites, with an empty site beside it, has sometimes just swung aside by about 1 Å, with its bonds whole. A small v is a vacancy.", "band_gap_eV": {"HSE06": 3.14, "DD-r²SCAN": 3.5, "HISS": 3.68, "r²SCAN": 2.61}, "level_above_valence_band_eV": {"HSE06": 0.75, "DD-r²SCAN": 0.93, "HISS": 1.03, "r²SCAN": 0.45}, "distance_between_the_minima_u½Å": {"HSE06": 1.29, "DD-r²SCAN": 1.34, "HISS": 1.43, "r²SCAN": 1.24}, "longest_move_of_an_atom_Å": {"HSE06": 0.17, "DD-r²SCAN": 0.19, "HISS": 0.2, "r²SCAN": 0.17}, "part_of_each_relaxation_energy_from_ions_beyond_the_cell_eV": 0.09, "states": [{"charge": 2, "net_spin_μB": 1, "structure_in_HSE06": "One P lies on a 4-fold site of C, with 4 Si at 2.15 to 2.21 Å. One C lies 0.69 Å from a 4-fold site of C, with 1 C at 1.31 Å and 3 Si at 1.86 to 2.21 Å. Those two atoms are 4.41 Å apart. Of the host's other atoms, these have drawn apart: Si–C from 1.89 to 2.62 Å and Si–C from 1.89 to 2.59 Å.", "relaxation_energy_eV": {"HSE06": 0.62, "DD-r²SCAN": 0.65, "HISS": 0.74, "r²SCAN": 0.56}, "phonon_energy_meV": {"HSE06": 48, "DD-r²SCAN": 48, "HISS": 47, "r²SCAN": 47}, "Huang_Rhys_factor": {"HSE06": 12.0, "DD-r²SCAN": 12.0, "HISS": 15.0, "r²SCAN": 11.0}}, {"charge": 1, "net_spin_μB": 0, "structure_in_HSE06": "One P lies on a 4-fold site of C, with 4 Si at 2.15 to 2.30 Å. One C lies 0.79 Å from a 4-fold site of C, with 1 C at 1.36 Å and 3 Si at 1.84 to 1.90 Å. Those two atoms are 4.18 Å apart. Of the host's other atoms, these have drawn apart: Si–C from 1.89 to 2.60 Å and Si–C from 1.89 to 2.53 Å.", "relaxation_energy_eV": {"HSE06": 0.79, "DD-r²SCAN": 0.84, "HISS": 0.96, "r²SCAN": 0.73}, "phonon_energy_meV": {"HSE06": 71, "DD-r²SCAN": 72, "HISS": 73, "r²SCAN": 70}, "Huang_Rhys_factor": {"HSE06": 11.0, "DD-r²SCAN": 11.0, "HISS": 13.0, "r²SCAN": 9.9}}], "electron_capture": {"reaction": "P_C–C_i(+2) + e⁻ → P_C–C_i(+1)", "centre": "attractive", "energy_released_eV": {"HSE06": 2.39, "DD-r²SCAN": 2.57, "HISS": 2.66, "r²SCAN": 2.16}, "barrier_rests_on_an_extended_curve_in": "HISS and r²SCAN", "Marcus's_barrier_eV": {"HSE06": 1.01, "DD-r²SCAN": 1.11, "HISS": 0.96, "r²SCAN": 0.89}, "emitted_light_eV": {"HSE06": 1.6, "DD-r²SCAN": 1.72, "HISS": 1.69, "r²SCAN": 1.43}, "its_width_at_0_K_eV": {"HSE06": 0.52, "DD-r²SCAN": 0.53, "HISS": 0.56, "r²SCAN": 0.5}, "absorbed_light_that_frees_the_carrier_eV": {"HSE06": 3.01, "DD-r²SCAN": 3.22, "HISS": 3.39}, "doubts_on_the_cross_section": "In HSE06 the capture releases over three times its relaxation energy, where one vibration gives far too little, and other routes usually take over. An attractive centre often captures much faster through its hydrogen-like states.", "direct_multiphonon_cross_section_at_300_K_cm²": {"HSE06": 5.7e-21, "DD-r²SCAN": 7.7e-22, "HISS": 4.1e-21, "r²SCAN": 3.7e-20}, "its_range_among_the_hybrids_in_decades": 0.9, "in_HSE06": {"coupling_eV_per_u½Å": 0.025, "coupling_taken_at": "P_C–C_i(+1)", "Sommerfeld_factor_at_300_K": 19.0, "coefficient_at_300_K_cm³_per_s": 1.1e-13, "cross_section_cm²": {"150 K": 2.4e-21, "450 K": 2.4e-20}, "its_activation_energy_near_300_K_eV": 0.07}}, "hole_capture": {"reaction": "P_C–C_i(+1) + h⁺ → P_C–C_i(+2)", "centre": "repulsive", "energy_released_eV": {"HSE06": 0.75, "DD-r²SCAN": 0.93, "HISS": 1.03, "r²SCAN": 0.45}, "barrier_on_the_curves_eV": {"HSE06": 0.01, "DD-r²SCAN": 0.05, "HISS": 0.05, "r²SCAN": 0.01}, "Marcus's_barrier_eV": {"HSE06": 0.0, "DD-r²SCAN": 0.01, "HISS": 0.01, "r²SCAN": 0.01}, "emitted_light_eV": {"HSE06": 0.13, "DD-r²SCAN": 0.29, "HISS": 0.29}, "absorbed_light_that_frees_the_carrier_eV": {"HSE06": 1.54, "DD-r²SCAN": 1.78, "HISS": 1.99, "r²SCAN": 1.18}, "direct_multiphonon_cross_section_at_300_K_cm²": {"HSE06": 3.1e-19, "DD-r²SCAN": 1.7e-19, "HISS": 2e-19, "r²SCAN": 2.8e-19}, "its_range_among_the_hybrids_in_decades": 0.3, "in_HSE06": {"coupling_eV_per_u½Å": 0.0047, "coupling_taken_at": "P_C–C_i(+2)", "Sommerfeld_factor_at_300_K": 0.0028, "coefficient_at_300_K_cm³_per_s": 2.8e-12, "cross_section_cm²": {"150 K": 5.3e-20, "450 K": 6.6e-19}, "its_activation_energy_near_300_K_eV": 0.05}}, "agreement_between_methods": {"the_level_lies": {"in the gap's lower half": "HSE06, DD-r²SCAN, HISS and r²SCAN"}, "the_lower_barrier_on_the_curves_is": {"the hole's": "HSE06, DD-r²SCAN, HISS and r²SCAN"}, "the_electron's_capture_is": {"inverted": "HSE06, DD-r²SCAN, HISS and r²SCAN"}, "the_hole's_capture_is": {"inverted": "HSE06, DD-r²SCAN and HISS", "not inverted": "r²SCAN"}, "range_of_λ_among_the_hybrids_as_percent_of_its_mean": 19}, "atoms_in_HSE06": {"orbital_that_takes_the_carrier": "By Löwdin's projections at x = 0.5 and one k-point, which can make like atoms differ, it has 40% on C1 (mostly p), 9% on C2 (mostly p) and 5% on Si6 (mostly p), and 6% on the half of the atoms that is furthest from the defect.", "bonds_and_near_distances_that_change_most_Å_from_+2_to_+1": ["Si6–C1 2.215 → 1.901", "Si6–P1 2.211 → 2.298", "C2–C1 1.309 → 1.355", "Si7–C2 1.857 → 1.829", "Si1–C1 1.865 → 1.836", "C3–Si6 1.885 → 1.913"], "columns": "atom | place at x = 0, in Å from the defect's middle | move to x = 1, in Å | moments at x = 0 and 1, in μB | Bader charges likewise", "nearest_atoms": ["P1 | 0.01 0.22 2.19 | 0.00 0.00 -0.06 | 0.01 0.00 | -2.07 -2.04", "C1 | -0.01 -0.22 -2.19 | -0.02 0.06 0.16 | 0.35 0.00 | -1.36 -1.82", "C2 | 0.02 0.72 -3.11 | 0.01 0.01 0.05 | 0.10 0.00 | -1.18 -1.33", "Si1 | -1.74 -0.88 -2.01 | 0.03 -0.03 -0.01 | 0.04 0.00 | 2.88 2.87", "Si2 | 1.75 -0.86 -2.01 | -0.05 0.00 -0.01 | 0.03 0.00 | 2.88 2.86", "Si3 | -1.72 1.21 3.01 | 0.02 -0.01 -0.01 | 0.00 0.00 | 2.80 2.79", "Si4 | 1.74 1.21 3.01 | -0.02 -0.01 -0.01 | 0.00 0.00 | 2.80 2.79", "Si5 | 0.01 -1.78 3.01 | 0.00 0.02 -0.01 | 0.00 0.00 | 2.80 2.79", "Si6 | 0.01 0.18 -0.02 | -0.01 0.02 -0.15 | 0.07 0.00 | 2.79 2.85", "Si7 | 0.02 2.31 -2.15 | 0.01 0.01 -0.01 | 0.05 0.00 | 2.89 2.89", "C3 | -1.63 -0.74 -0.17 | -0.03 -0.02 0.01 | 0.03 0.00 | -2.82 -2.81", "Si8 | 0.00 0.29 -4.90 | 0.00 -0.01 0.07 | 0.04 0.00 | 2.90 2.89"]}, "curves_in_HSE06": {"columns": "x | Q in u½Å | the cell's energy in eV above its own minimum, of P_C–C_i(+2) | of P_C–C_i(+1). Brackets mark a point that the curve leaves out, as one charge's electrons are changing their state there or before it, and a dash one that wasn't obtained.", "points": ["-2.56 | -3.29 | 2.607 | (4.923)", "-1.86 | -2.39 | 1.396 | 3.583", "-1.19 | -1.53 | 0.586 | 2.441", "-0.54 | -0.70 | 0.128 | 1.437", "0.00 | 0.00 | 0.000 | 0.705", "0.25 | 0.32 | 0.029 | 0.428", "0.50 | 0.64 | 0.121 | 0.206", "0.75 | 0.97 | 0.283 | 0.056", "1.40 | 1.81 | 1.141 | 0.188", "1.70 | 2.19 | (1.795) | 0.645", "1.99 | 2.56 | – | 1.450", "2.25 | 2.90 | – | 2.659"]}, "host_crystal": {"primitive_cell_Å": ["3.0779 0.0000 0.0000", "-1.5390 2.6655 0.0000", "0.0000 0.0000 10.0772"], "supercell_matrix": [[0, 4, 0], [2, -1, -1], [-5, -2, 0]], "nearest_image_Å": 12.3, "means_over_directions_in_r²SCAN": {"optical_permittivity": 6.64, "static_permittivity": 10.0, "mean_longitudinal_optical_phonon_meV": 121}, "masses_of_one_band_and_valley_in_HSE06": {"electron": {"density_of_states": 0.35, "harmonic_mean": 0.34}, "hole": {"density_of_states": 1.6, "harmonic_mean": 0.68}}}, "notes_on_the_results": {"notes_with_values_in_HSE06_unless_they_name_another_method": ["At the charge +2 the two parts aren't bonded to each other, but lie on opposite sides of one Si.", "At the charge +1 the two parts aren't bonded to each other, but lie on opposite sides of one Si."]}, "run_times": ["HSE06 relaxation and search for lower electronic states in our DFT code, 3 runs (161 atoms): 21 to 27 s each on one H100.", "HSE06 in our DFT code: both charges' relaxations, the points of both curves, and the searches for lower electronic states (161 atoms): 153 s on one H100.", "HSE06 relaxation of the perfect supercell, and band edges in the primitive cell, in our DFT code (160 atoms): 12 s on one H200.", "HSE06 electron–phonon couplings with the band edges in our DFT code (161 atoms): 88 s on one H100.", "DD-r²SCAN in our DFT code: both charges' relaxations, the points of both curves, and the searches for lower electronic states (161 atoms): 230 s on one H100.", "DD-r²SCAN relaxation of the perfect supercell, and band edges in the primitive cell, in our DFT code (160 atoms): 15 s on one H100.", "HISS in our DFT code: both charges' relaxations, the points of both curves, and the searches for lower electronic states (161 atoms): 292 s on one H100.", "HISS relaxation of the perfect supercell, and band edges in the primitive cell, in our DFT code (160 atoms): 33 s on one H200.", "r²SCAN in our DFT code: both charges' relaxations, the points of both curves, and the searches for lower electronic states (161 atoms): 1,298 s on 32 vCPUs (AMD EPYC 9755).", "r²SCAN relaxation of the perfect supercell, and band edges in the primitive cell, in our DFT code (160 atoms): 17 s on 32 vCPUs (AMD EPYC)."]}